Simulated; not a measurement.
{"formula": "HfMnSi", "space_group": "Pnma", "property": "Bader charges", "method": {"name": "r²SCAN, with Bader's analysis of the density", "program": "our DFT code", "known_error": "In our tests on over 100 crystals, our DFT code's and VASP's mean charges of an element differed by 0.01 e in the median, and by about 0.3 e at most, in perchlorates, where our DFT code's match a calculation with all the electrons."}, "notes": ["A Bader charge is not an oxidation state: in a salt it's usually smaller, and in an alloy it also counts how the atoms share the space.", "Our own script averages the atoms' charges, and gives any maximum of the density on a bond between two like atoms of a non-metal or metalloid to those atoms.", "Electrons between the atoms, as in an electride, count as an atom's unless the density has a maximum there.", "The values leave out spin–orbit coupling.", "The remaining notes are on the crystal's structure and ground state.", "r²SCAN can give a metal moments that are too large, or that the real one lacks, and can choose the wrong order.", "r²SCAN's large moments on Mn made several metals' volumes over 5% too large in our tests."], "caution": "The crystal's structure or ground state is in some doubt; see the notes after the results.", "values": {"mean_charges_e": {"Hf": 1.45, "Mn": 0.05, "Si": -1.5}, "mean_basin_volumes_Å3": {"Hf": 14.2, "Mn": 13.5, "Si": 19.2}}, "structure": {"cell": {"a": 6.454, "b": 3.815, "c": 7.618}, "sites": [["Hf", "4c", 0.0243, 0.25, 0.1767], ["Mn", "4c", 0.1464, 0.25, 0.5607], ["Si", "4c", 0.2705, 0.25, 0.8728]], "relaxed_in": "r²SCAN", "starting_structure": "a calculated one from the Materials Project"}, "ground_state": {"method": "r²SCAN", "program": "our DFT code", "energy_above_hull_meV_per_atom": 0, "magnetic_order": "antiferromagnetic"}, "notes_on_the_results": {"notes": ["The remaining notes are on the crystal's structure and ground state.", "Against the structure on which the magnetic orders were first compared, the lowest one's relaxation strains the crystal by up to 2.1% and shifts atoms by up to 0.08 Å."]}, "run_times": {"this_property": ["Our DFT code, r²SCAN single point with Bader charges (12 atoms, 480 k-points, spin-polarised): 56 s on 16 vCPUs (AMD EPYC)."]}}